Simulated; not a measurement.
{"step": "MoCl5* + SiCl3* → MoCl4* + SiCl4*", "face": "Mo₃Si(110)", "about": "Part of a network of reactions for the thermal atomic layer deposition of Mo3Si on itself. The slab was cut from the crystal at rev-vdW-DF2's lattice (a = 4.891 Å), and is 6.7 Å thick, with its lowest 44% of atoms held and Si outermost. In rev-vdW-DF2 it had the lowest surface energy of 15 endings of 5 low-index faces that aren't polar, each in its smallest cell, at chemical potentials midway between those of the film's equilibria with its two neighbouring solids. In rev-vdW-DF2's tests of this slab with Cl, CO and an adatom, a finer k-mesh than the energies' moved an energy of adsorption by up to 0.008 eV (0.5%), a wider cell (where the site was the same) by 0.005 eV (0.3%), and more held layers by 0.05 eV (3.1%), where the percentages are of those energies' mean size.", "method": "Plane-wave PAW DFT in our DFT code. rev-vdW-DF2 made the structures and vibrations, from starts that learned potentials proposed, and r²SCAN+rVV10, optB88-vdW and RPBE are single points on those structures. optB88-vdW is close kin to rev-vdW-DF2, so their agreement shows little, and RPBE has no dispersion, so it binds large fragments too weakly. A star marks what is adsorbed. Each fragment is alone in its cell on a clean face, where a film that grows is crowded and rough. Energies are electronic, with no zero-point energy unless they say so. The slab is Mo72Si36, with its lowest 48 atoms held, in a cell of 2.03 nm² by 25 Å, with a dipole correction. Its k-mesh is 2×2 shifted for structures and 2×2 shifted for energies, which are extrapolated from a Gaussian smearing of 0.2 eV. Each energy had a search for lower electronic states. rev-vdW-DF2's also tested for a magnet, and the other methods have spin only where it found one. Wavenumbers are with the slab held still, so by the reduced mass the stretch of a bond to one of its atoms is too low, by up to about half where that atom is much the lighter. Reactants and products are each at their lowest found, and apart, from runs that aren't among those timed here. For a metal complex that any cycle doses, a whole silane, H2, O2, O3 and N2O, that is only among the forms in which it lands from the gas. Atoms count as bonded within 1.22 times the sum of their covalent radii plus 0.1 Å, and hollows of different stacking aren't told apart.", "search": "The learned potential PET-MAD began 18 scans and 40 guesses with the bonds half made, and refined the lowest, which it also tried at 24 other places. Another learned potential climbed from 32 copies of the lowest tops. DFT tried 1 of the lowest paths, and a lower one may exist. Moves between sites and conformers are taken to be faster than the step. One calculator jumped between all these structures, which is the likely cause of any warning on its trajectory's energy.", "known_errors": ["Against 15 barriers of small molecules on Ru, Rh, Ir and NiAl, derived from measurements (three are those of functionals that match molecular beams, one of them RPBE), the mean absolute error was 0.41 eV (46% of the mean size) in rev-vdW-DF2, 0.50 (55%) in r²SCAN+rVV10, 0.35 (39%) in optB88-vdW and 0.16 (18%) in RPBE. On average rev-vdW-DF2 put the 7 from the gas 0.56 eV (77%) too low, the 5 splittings on the surface 0.29 eV (31%) too low and the 3 recombinations 0.28 eV (22%) too high. In rev-vdW-DF2, 29 differences between them of over 0.2 eV (0.87 on average) were 58% off, and 86% had the right sign. So rev-vdW-DF2 missed our pass mark (0.2 eV and 25%, with differences under 50% off and 85% right in sign). RPBE met it. Trends between faces are barely tested. No measured case had a halogen, a precursor or a large ligand, or was on Mo or a silicide.", "In all 26 whole reactions that were checked against tabulated enthalpies (of metal halides, carbonyls and RuO₄), all four methods put the way from the gaseous precursor to the film too far uphill, by a mean 1.6 to 1.9 eV a molecule (47% to 57% of the mean size). Their spread doesn't show this error, and how it's shared among the steps is unknown.", "A random 162 steps were searched again on PET-MAD alone, about three times as hard and from another seed. In rev-vdW-DF2 its top was over 0.1 eV lower (about 14% of a typical barrier) in 24, and that much higher in 11. Only 10 of the lower ones were converged saddles that lead to the products, and those were at most 0.5 eV lower.", "As a test of the program alone, VASP made r²SCAN+rVV10 single points on the same structures for 1099 steps of smaller fragments without spin. Its barriers differed from our DFT code's by a mean 0.004 eV (0.6% of their mean size), and by at most 0.03."], "outcome": "The top is a saddle that was converged on DFT's forces, with a negative curvature along its mode. DFT relaxations from its two sides gave the structures before and after it. Those could stop at 0.05 eV/Å, so either may be a shelf and no true minimum.", "top_above_the_reactants_eV": {"rev-vdW-DF2": 0.63, "r²SCAN+rVV10": 0.8, "optB88-vdW": 0.61, "RPBE": 1.0, "range": "0.39 eV, 51% of their mean size (0.19 eV without RPBE)"}, "reaction_energy_eV": {"rev-vdW-DF2": 0.78, "r²SCAN+rVV10": 0.82, "optB88-vdW": 0.69, "RPBE": 0.48, "range": "0.34 eV, 49% of their mean size (0.13 eV without RPBE)", "signs": "agree"}, "rates": {"about": "By transition-state theory, at kT/h over the highest in free energy of the top and the two sides, with no tunnelling, diffusion or count of equivalent paths. Where two fragments meet, a constant is per site, and is to be multiplied by both coverages. The adsorbate's atoms vibrate harmonically on a rigid slab, with imaginary modes and those under 50 cm⁻¹ raised to that, which understates the entropy of what is loosely bound.", "°C": [200, 300, 400], "forward": {"rev-vdW-DF2_zero_point_change_to_the_top_eV": -0.01, "rev-vdW-DF2_prefactor_over_the_top_at_300_°C_per_s": "2.5e+12", "log10_rate_constant_per_s": {"rev-vdW-DF2": [5.2, 6.8, 7.8], "r²SCAN+rVV10": [4.0, 5.4, 6.5], "optB88-vdW": [5.9, 7.1, 7.9], "RPBE": [1.8, 3.7, 5.0], "range": [4.1, 3.4, 2.9], "range_without_RPBE": [1.9, 1.7, 1.4]}}, "backward": {"rev-vdW-DF2_zero_point_change_to_the_top_eV": -0.03, "rev-vdW-DF2_prefactor_over_the_top_at_300_°C_per_s": "5.3e+11", "log10_rate_constant_per_s": {"rev-vdW-DF2": [13.0, 13.1, 13.1], "r²SCAN+rVV10": [12.2, 12.1, 12.1], "optB88-vdW": [12.7, 12.6, 12.5], "RPBE": [6.4, 7.3, 8.0], "range": [6.6, 5.8, 5.1], "range_without_RPBE": [0.8, 1.0, 1.0]}}}, "in_rev-vdW-DF2": {"apart": {"MoCl5*": "Mo to 2 Mo and 2 Si; Cl to 1 Mo (×2); Cl to 1 Si (×2)", "SiCl3*": "Si to 1 Mo; Cl to 1 Mo", "MoCl4*": "Mo to 3 Mo and 1 Si; Cl to 1 Si (×2); Cl to 1 Mo (×2)", "SiCl4*": "no bond to the slab"}, "along_the_path": {"before": {"eV_against_the_top_on_the_structures_mesh": -0.08, "parting_Mo1–Cl5_Å": 2.62, "forming_Cl5–Si8_Å": 3.47, "bonded": "Mo to 2 Mo and 2 Si; Cl to 1 Si; Cl to 1 Mo and 1 Si; Cl to 1 Mo (×4); Si to 1 Si"}, "top": {"eV_against_the_top_on_the_structures_mesh": 0.0, "parting_Mo1–Cl5_Å": 3.06, "forming_Cl5–Si8_Å": 3.07, "bonded": "Mo to 2 Mo and 2 Si; Cl to 1 Si; Cl to 1 Mo and 1 Si; Cl to 1 Mo (×4); Si to 1 Si"}, "after": {"eV_against_the_top_on_the_structures_mesh": -0.38, "parting_Mo1–Cl5_Å": 3.96, "forming_Cl5–Si8_Å": 2.36, "bonded": "Mo to 2 Mo and 2 Si; Cl to 1 Si; Cl to 1 Mo (×5); Si to 1 Si"}}, "at_the_top": {"bonds_to_the_slab_Å": {"Mo1–Si(s)": [2.55, 2.94], "Mo1–Mo(s)": [2.63, 3.02], "Cl3–Si(s)": [2.27], "Cl4–Si(s)": [2.56], "Cl4–Mo(s)": [2.59], "Cl5–Mo(s)": [2.48], "Cl6–Mo(s)": [2.55], "Cl7–Mo(s)": [2.69], "Si8–Si(s)": [2.35], "Cl10–Mo(s)": [2.65]}, "own_bonds_Å": {"Mo1–Cl2": 2.33, "Mo1–Cl3": 2.54, "Mo1–Cl4": 2.44, "Mo1–Cl6": 2.43, "Cl7–Si8": 2.15, "Si8–Cl9": 2.06, "Si8–Cl10": 2.18}, "bader_charge_e": -1.95, "bader_charges_e": {"Mo1": 1.15, "Cl2": -0.5, "Cl3": -0.61, "Cl4": -0.52, "Cl5": -0.55, "Cl6": -0.53, "Cl7": -0.69, "Si8": 1.69, "Cl9": -0.7, "Cl10": -0.69}, "work_function_eV": {"clean": 4.7, "with_it": 5.26}, "d_band_centre_of_the_bonded_atoms_when_clean_eV": -0.28, "largest_move_of_a_slab_atom_Å": 0.13, "wavenumbers_cm-1": "107i 40 52 64 72 83 86 92 107 114 128 134 140 149 150 159 166 170 181 191 208 235 243 243 256 295 343 380 417 541", "structure_Å": "Mo1 0.00 0.00 1.79; Cl2 0.06 0.49 4.07; Cl3 -0.95 -2.29 2.35; Cl4 -2.32 0.77 1.79; Cl5 0.10 3.05 1.90; Cl6 2.15 -1.12 1.97; Cl7 -2.84 4.95 2.22; Si8 -0.92 5.93 2.27; Cl9 -0.22 5.79 4.20; Cl10 -1.54 8.01 2.13; Mo(s) -1.23 0.31 -0.51; Mo(s) 1.51 -1.30 -0.49; Si(s) -0.97 -2.19 0.09; Si(s) 1.34 1.20 -0.02; Si(s) -2.70 2.45 -0.10; Mo(s) -0.09 3.29 -0.56; Mo(s) -2.85 4.95 -0.47; Si(s) -0.24 5.81 0.02; Mo(s) -1.77 7.93 -0.51"}}, "notes": ["SiCl4* is taken as it lands from the gas, with no full bond from its Si to the slab. A form with one may be much lower, and may be the one in which it lands on another face.", "Whatever has over nine atoms other than H is in a wider cell than the rest. Each energy is taken against its own cell's clean slab.", "In rev-vdW-DF2, optB88-vdW the top lies below the reactants or the products, so the barrier is only the rise to the higher of those."], "notes_on_the_results": {"doubts": ["The minimum just after the top lies 0.53 eV below the products apart, so the way back from there is that much higher."]}, "run_times": ["a search for a fragment's poses with the learned potential PET-MAD (114 atoms): 1,372 s on 16 vCPUs (AMD EPYC).", "a search for a step's saddles with the learned potential PET-MAD (118 atoms): 2,325 s on 16 vCPUs (AMD EPYC).", "rev-vdW-DF2 search for a saddle and its ends in our DFT code, with the learned potential PET-MAD choosing the steps (118 atoms): 933 s on 16 vCPUs (AMD EPYC).", "rev-vdW-DF2 relaxation of a slab in our DFT code (108 atoms): 55 s on 16 vCPUs (AMD EPYC).", "rev-vdW-DF2 single point on a slab in our DFT code, with a search for lower electronic states, 3 runs (108 to 118 atoms): 33 to 404 s each on 16 vCPUs (AMD EPYC).", "r²SCAN+rVV10 single point on a slab in our DFT code, with a search for lower electronic states, 2 runs (108 to 118 atoms): 122 to 288 s each on 16 vCPUs (AMD EPYC).", "optB88-vdW single point on a slab in our DFT code, with a search for lower electronic states, 2 runs (108 to 118 atoms): 48 to 92 s each on 16 vCPUs (AMD EPYC).", "RPBE single point on a slab in our DFT code, with a search for lower electronic states, 2 runs (108 to 118 atoms): 31 to 66 s each on 16 vCPUs (AMD EPYC).", "searches for saddles and their ends with a learned potential, and not DFT (118 atoms): 30 s on one shared H100.", "rev-vdW-DF2 force constants of an adsorbate by finite differences in our DFT code, 2 runs (118 atoms): 1,102 to 1,737 s each on 16 vCPUs (AMD EPYC)."]}